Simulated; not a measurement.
{"formula": "Ba3Al2As4", "space_group": "C2/c", "property": "relaxed structure and formation energy", "method": {"name": "r²SCAN+rVV10", "program": "dft", "known_error": "On compounds with a large volume per atom in our tests, it missed measured formation enthalpies by 0.06 eV per atom and volumes by 1.7% on average. Its competing phases and elements may have used one too. Put on one zero, their energies agreed within 0.13 meV per atom in nine of ten, but about one magnetic run in fifty ended in another state."}, "notes": ["The hull is built from a list of measured and predicted phases of these elements, in the same method. Most of those were relaxed by a learned potential and then loosely by DFT, which in a few left the potential's cell as it was.", "A label such as Ba1 counts that element's sites, in the structure's order.", "The formation energy is relative to bcc Ba, fcc Al and grey As.", "The gap in r²SCAN+rVV10 is typically 20 to 30% too narrow, by our tests."], "values": {"formation_energy_eV_per_atom": -1.177, "energy_above_hull_meV_per_atom": 10, "cohesive_energy_eV_per_atom": 4.11, "band_gap_eV": 1.3, "gap_is_direct": true, "least_direct_gap_eV": 1.3, "density_g_per_cm3": 4.75, "volume_Å3_per_atom": 29.74, "magnetic_order": "none", "dimensions_of_bonding": 3, "is_polar": false, "nearest_neighbours_Å": {"Al–As": 2.49, "Ba–As": 3.23}, "neighbours": {"Ba1": "6 As (2 at 3.23, 2 at 3.28 and 2 at 3.33 Å) [BaAs₆ octahedron, angles 74 to 109°]", "Ba2": "6 As at 3.24 to 3.92 Å and 2 Al at 3.56 and 3.83 Å [1 more As at 4.19 Å]", "Al": "4 As at 2.49 to 2.52 Å [AlAs₄ tetrahedron, angles 104 to 116°]", "As1": "2 Al at 2.51 and 2.52 Å (76° apart) and 5 Ba at 3.33 to 3.92 Å", "As2": "2 Al at 2.49 and 2.50 Å (127° apart) and 4 Ba at 3.23 to 3.28 Å"}, "shortest_distances_of_other_pairs_Å": {"Al–Al": 3.12}, "lowest_mixture_of_other_formulas": [{"formula": "Ba3Al3As5", "space_group": "R-3c", "share_of_atoms": 0.611, "formation_energy_eV_per_atom": -1.09, "structure_is_from": "the Materials Project"}, {"formula": "Ba3AlAs3", "space_group": "Cmce", "share_of_atoms": 0.389, "formation_energy_eV_per_atom": -1.289, "structure_is_from": "the Materials Project"}], "energy_above_that_mixture_meV_per_atom": -10}, "measured": ["Measured on Ba3Al2As4 (orthorhombic): density 4.909 g/cm³ (200 K, from X-ray cell)."], "structure": {"cell": {"a": 13.924, "b": 10.75, "c": 7.174, "beta": 94.4}, "sites": [["Ba", "4e", 0, 0.1002, 0.25], ["Ba", "8f", 0.1282, 0.3713, 0.5705], ["Al", "8f", 0.2057, 0.1231, 0.9334], ["As", "8f", 0.1196, 0.3164, 0.0289], ["As", "8f", 0.1665, 0.0735, 0.5972]], "relaxed_in": "r²SCAN+rVV10", "before_relaxation": {"source": "a calculated one from the Alexandria database", "space_group": "C2/c", "cell": {"a": 13.993, "b": 10.858, "c": 7.359, "beta": 95.09}, "sites": [["Ba", "4e", 0, 0.1005, 0.25], ["Ba", "8f", 0.1314, 0.3729, 0.5835], ["Al", "8f", 0.2054, 0.1232, 0.9343], ["As", "8f", 0.1189, 0.3153, 0.028], ["As", "8f", 0.1672, 0.0726, 0.5998]]}}, "notes_on_the_results": {"notes": ["DFT reaches this structure both by itself and after a learned potential has taken the relaxation's first steps. No distortion of lower symmetry was looked for, except any that an order of spins or orbitals brings, so the crystal may be unstable against one.", "Through its 6 As, Ba1 shares faces with 2 Ba, edges with 2 Ba and 4 Al, and corners with 10 Ba (Ba–As–Ba 107 to 155°) and 4 Al. Through its 6 As, Ba2 shares a face with 1 Ba, edges with 6 Ba and 3 Al, and corners with 7 Ba (Ba–As–Ba 107 to 161°) and 6 Al. Through its 4 As, Al shares edges with 5 Ba and 1 Al, and corners with 8 Ba and 2 Al (Al–As–Al 127°).", "The crystal lies 10 meV per atom above another structure of this formula, one from the Materials Project in space group Pnma. That structure has a formation energy of −1.187 eV per atom and 29.0 Å³ per atom, and is listed with 36 atoms in its primitive cell. On its own mesh of k-points, that structure's gap is 1.4 eV in r²SCAN+rVV10. The Materials Project or the COD lists a sample in that space group.", "No moments survive from a start with parallel spins.", "The band gap is direct, at Γ."]}, "run_times": {"relaxation_and_ground_state": ["The learned potential PET-MAD, first guess at the structure, which DFT may not use (18 atoms): 15 s on 4 vCPUs (AMD EPYC).", "r²SCAN+rVV10 single point, 3 runs (18 atoms): from 11 s to 14 s (both of those: 24 k-points, spin-polarised) on 16 vCPUs, summing to 36 s.", "r²SCAN+rVV10 relaxation, 2 runs (18 atoms): 10 s (12 k-points, 5 steps) and 15 s (24 k-points, 6 steps) on 16 vCPUs (AMD EPYC).", "r²SCAN+rVV10 single point with band energies (18 atoms, 24 k-points, bands at 50 k-points): 13 s on 16 vCPUs (AMD EPYC).", "r²SCAN+rVV10 single point with band energies (18 atoms, 24 k-points, bands at 5 k-points): 15 s on 4 vCPUs (AMD EPYC).", "Together these used 22 vCPU-minutes."]}}